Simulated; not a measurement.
{"formula": "CaMo2O4", "space_group": "Fd-3m", "property": "lattice thermal conductivity", "of": {"temperature_K": 300}, "method": {"name": "the phonons' Boltzmann equation with three-phonon, four-phonon and isotope scattering but none by spins, and wave-like tunnelling between branches, on forces from r²SCAN+U", "program": "The DFT code, phono3py 4.13 and FourPhonon 1.3, with our own scripts for the force constants", "known_error": "In our test of r²SCAN near 300 K on 44 crystals that are bonded in three dimensions, it lay typically 13% above single crystals' measured values and 50% above polycrystals', and one in ten was off by a factor of 2. None of those was a metal or a magnet, or held hydrogen."}, "notes": ["The crystal is taken as perfectly ordered, and any mixing of its elements on one kind of site, as in a solid solution, would usually lower the conductivity, and greatly if their masses differ widely.", "The conductivity is a mean over directions, for the perfect lattice as it is at 0 K, whether or not that survives to this temperature.", "The force constants were fitted to the forces in 22 randomly displaced supercells, with Born charges found by perturbation theory with PBEsol+U, on the crystal as relaxed in that, with a U of 4.38 eV on Mo.", "The strongest bonds set the cubic forces' share, which says little of a loosely held atom.", "The carriers' medians are weighted by the heat that each mode carries, and that of the free path needn't be the product of the other two. These medians follow whichever modes still carry the heat, so more scattering can raise them.", "Branches are counted from the lowest at each wavevector.", "The phonons' mesh has 729 wavevectors, and a listed mode's share of the heat is that of all its equivalent wavevectors together. The modes nearest Γ also stand for the longer waves that the mesh misses, so their shares, and those of the lowest frequencies, depend on the mesh.", "Tunnelling between branches is in the conductivity, and is left out of the shares of the heat and of the medians.", "The grains' walls are taken to scatter every phonon.", "The heat capacity and the diffusivity too are the vibrations' alone.", "Wavevectors q are in the reciprocal axes of the conventional cell.", "The remaining notes are on the crystal's structure and ground state.", "The gap in r²SCAN+U may be too narrow, but a U on Mo or W can also open a gap in a crystal that is really a metal.", "r²SCAN+U can choose the wrong magnetic order, or give one to a crystal that really has none."], "caution": "The crystal's structure or ground state is in some doubt; see the notes after the results.", "structure": {"origin_choice": 2, "cell": {"a": 9.142}, "sites": [["Ca", "8a", 0.125, 0.125, 0.125], ["Mo", "16d", 0.5, 0.5, 0.5], ["O", "32e", 0.2656, 0.2656, 0.2656]], "relaxed_in": "r²SCAN+U (U = 2.7 eV on Mo)", "starting_structure": "a calculated one from the Materials Project"}, "values": {"conductivity_W_per_m_K": 14, "isotopically_pure_conductivity_W_per_m_K": 14, "conductivity_in_100_nm_grains_W_per_m_K": 8.1, "frequency_below_which_heat_is_carried_in_100_nm_grains_cm-1": {"50%": 83, "90%": 207}, "percent_of_heat_by_the_lowest_three_branches_in_100_nm_grains": 63, "lattice_thermal_diffusivity_mm2_per_s": 5.7, "isochoric_heat_capacity_MJ_per_m3_K": 2.39, "heat_carriers": {"median_free_path_nm": 60, "median_speed_km_per_s": 2.9, "median_lifetime_ps": 18, "percent_of_heat_capacity_that_carries_half_the_heat": 1.6}, "frequency_below_which_heat_is_carried_cm-1": {"50%": 67, "90%": 171}, "percent_of_heat_by_frequency_cm-1": {"0 to 25": 8, "25 to 50": 30, "50 to 75": 21, "75 to 100": 15, "100 to 125": 7, "125 to 150": 7, "150 to 175": 4, "175 to 200": 3, "200 to 225": 1, "225 to 250": 1, "over 250": 4}, "percent_of_heat_by_branch": {"1": 24, "2": 27, "3": 26, "4": 2, "5": 4, "6": 4, "7 to 42": 13}, "modes_that_carry_the_most_heat": [{"branch": 3, "at": "q = (1/9, 1/9, 1/9)", "equivalent_wavevectors": 8, "frequency_cm-1": 44, "speed_km_per_s": 6.2, "lifetime_ps": 68, "percent_of_heat": 8.6}, {"branch": 3, "at": "q = (1/3, 1/9, 1/9)", "equivalent_wavevectors": 24, "frequency_cm-1": 79, "speed_km_per_s": 5.7, "lifetime_ps": 19, "percent_of_heat": 4.5}, {"branch": 3, "at": "q = (2/9, 0, 0)", "equivalent_wavevectors": 6, "frequency_cm-1": 46, "speed_km_per_s": 5.6, "lifetime_ps": 44, "percent_of_heat": 3.4}, {"branch": 3, "at": "q = (2/9, 2/9, 0)", "equivalent_wavevectors": 12, "frequency_cm-1": 70, "speed_km_per_s": 5.8, "lifetime_ps": 26, "percent_of_heat": 3.3}, {"branch": 1, "at": "q = (1/3, 1/9, 1/9)", "equivalent_wavevectors": 24, "frequency_cm-1": 32, "speed_km_per_s": 3.2, "lifetime_ps": 41, "percent_of_heat": 3.0}, {"branch": 2, "at": "q = (1/3, 1/9, 1/9)", "equivalent_wavevectors": 24, "frequency_cm-1": 36, "speed_km_per_s": 2.8, "lifetime_ps": 52, "percent_of_heat": 2.7}, {"branch": 1, "at": "q = (2/9, 0, 0)", "equivalent_wavevectors": 6, "frequency_cm-1": 23, "speed_km_per_s": 2.9, "lifetime_ps": 140, "percent_of_heat": 2.6}, {"branch": 2, "at": "q = (2/9, 0, 0)", "equivalent_wavevectors": 6, "frequency_cm-1": 23, "speed_km_per_s": 2.9, "lifetime_ps": 140, "percent_of_heat": 2.6}], "heat_capacity_weighted_anharmonic_linewidth_percent_of_frequency": 0.83, "cubic_forces_at_classical_thermal_displacements_percent_of_harmonic": 18, "four_phonon_percent_of_heat_carrying_phonons_scattering": 13, "tunnelling_percent_of_conductivity": 4}, "ground_state": {"method": "r²SCAN+U", "program": "dft", "energy_above_hull_meV_per_atom": 34, "magnetic_order": "antiferromagnetic"}, "notes_on_the_results": {"notes": ["The forces are those of the antiferromagnetic state that was calculated, at 0 K. Its spins then have less symmetry than the crystal, so the fit averages the force constants over their domains, and misses the harmonic forces by 10.4%. Heat that the spins carry is left out, and so is their scattering of phonons. That scattering would lower the lattice's part, above all where the spins are disordered. In our test at 300 K, MnF₂, MnO and MnTe, and NiO and Fe₂O₃ with a U, came out at 0.7 to 1.4 times their measured conductivities, but Cr₂O₃ at 3.4 times.", "The conductivity would be 17% higher without four-phonon scattering, and 2% lower in the relaxation-time approximation.", "Our own correction for the longest sound waves, which phono3py's mesh samples poorly, gives 10% of the conductivity.", "Tunnelling isn't calculated again for the mean values without four-phonon scattering, with one isotope of each element and in grains, but is held at 0.49 W/(m K).", "By the fitted force constants, the lowest optical mode at Γ is 130 cm⁻¹, with 84% of its kinetic energy on Mo and 16% on O; and the lowest mode of the waves that double the cell, at L, is 64 cm⁻¹, moving the atoms mostly across the wavevector, with 70% of its kinetic energy on Mo and 23% on O.", "A separate calculation of its harmonic spectrum, by frozen waves, found no imaginary mode at its own wavevectors.", "The remaining notes are on the crystal's structure and ground state.", "The crystal lies 34 meV per atom above another structure of this formula, one from the Materials Project in space group Pnma.", "In its magnetic order, a distortion strains the crystal by up to 2.2% and shifts atoms by up to 0.06 Å, which is averaged out in the structure that is given.", "A U works against bonds between atoms of Mo or W, and favours moments in their place: in our tests with r²SCAN, it removed the pairs of MoO₂'s measured structure, and took the real La₂Mo₂O₇ from 9 to 67 meV per atom above the hull. Here such atoms have moments and lie near enough to bond, so those moments, the structure and any gap may be false, and the crystal may seem more stable than it is."]}, "run_times": {"this_property": ["Drawing of randomly displaced supercells: 1 s on 4 vCPUs (AMD EPYC).", "r²SCAN+U single point, 26 runs (spin-polarised): from 22 s (84 atoms, 4 k-points) to 2.8 min (140 atoms, 6 k-points) on 16 vCPUs, summing to 23 min.", "PBEsol+U single point, 2 runs (28 atoms, spin-polarised): 24 s (36 k-points) and 43 s (96 k-points) on 4 vCPUs (AMD EPYC).", "PBEsol+U relaxation (28 atoms, 36 k-points, spin-polarised, 6 steps): 14 s on 16 vCPUs (AMD EPYC).", "PBEsol+U single point with band energies, 3 runs (28 atoms, 96 k-points, spin-polarised): from 16 s (bands at 6 k-points) to 45 s (bands at 26 k-points) on 16 vCPUs, summing to 1.7 min.", "PBEsol+U DFPT permittivity and Born charges with their ground state (28 atoms, 36 k-points, 144-point k-mesh for the field's response in a reduced basis, spin-polarised): 3.8 min on 16 vCPUs (AMD EPYC).", "phono3py and FourPhonon, phonon Boltzmann transport with three-phonon scattering and randomly sampled four-phonon processes, after a fit of force constants to given forces (14 atoms, 729 three-phonon q-points): 76 s on 16 vCPUs (Intel Xeon).", "Together these used 8.1 vCPU-hours."]}}